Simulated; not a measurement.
{"formula": "BaPbGeO4", "space_group": "P2_12_12_1", "property": "piezoelectric response", "method": {"name": "r²SCAN, from the Berry phases and stresses of strained cells, the Born charges and the vibrations at Γ, at 0 K", "program": "dft", "known_error": "In our tests of r²SCAN on three crystals like wurtzite, d₃₃ was 2 to 20% from the measured one, and a soft crystal's coefficients, or those whose electrons' and atoms' parts largely cancel, can be much further off."}, "notes": ["The coefficients are the independent ones of one domain, in Voigt's notation, with x along a and y in the plane of a and b. e is for a held strain, and d for a free crystal. Both change sign in the inverted crystal.", "The values leave out spin–orbit coupling.", "The remaining notes are on the crystal's structure and ground state.", "The gap in r²SCAN is typically 20 to 30% too narrow, by our tests.", "With spin–orbit coupling a gap in r²SCAN is usually too narrow, so it needn't be nearer the real one than the gap without."], "values": {"largest_longitudinal_e_C_per_m2": 0.1, "largest_longitudinal_d_pC_per_N": 1.6, "largest_shear_d_pC_per_N": 5.8, "size_of_hydrostatic_d_pC_per_N": 0.0, "largest_longitudinal_g_mV_m_per_N": 13.3, "largest_thickness_coupling_k2_percent": 0.1, "largest_shear_thickness_coupling_k2_percent": 0.4, "largest_clamped_film_e31f_C_per_m2": 0.17, "largest_harvesting_figure_GPa": 0.21, "e_C_per_m2": {"e14": 0.08, "e25": 0.0, "e36": 0.17}, "d_pC_per_N": {"d14": 2.5, "d25": 0.1, "d36": 5.8}, "elastic_constants_GPa": {"C11": 91.7, "C12": 33.4, "C13": 49.8, "C22": 58.0, "C23": 38.2, "C33": 114, "C44": 33.4, "C55": 33.5, "C66": 29.8}}, "structure": {"cell": {"a": 6.23, "b": 7.69, "c": 10.209}, "sites": [["Ba", "4a", 0.0222, 0.2503, 0.2142], ["Pb", "4a", 0.0688, 0.4508, 0.5909], ["Ge", "4a", 0.0198, 0.958, 0.5902], ["O", "4a", 0.0636, 0.5496, 0.0603], ["O", "4a", 0.0885, 0.7388, 0.5553], ["O", "4a", 0.2, 0.4829, 0.801], ["O", "4a", 0.2434, 0.0482, 0.6662]], "relaxed_in": "r²SCAN", "starting_structure": "a calculated one from the Materials Project"}, "ground_state": {"method": "r²SCAN", "program": "dft", "energy_above_hull_meV_per_atom": 0, "magnetic_order": "none"}, "notes_on_the_results": {"notes": ["The longitudinal e is largest in size along (x, y, z) = (0.58, 0.58, 0.58), at +0.10 C/m². Of that, 0.00 comes from the electrons with the atoms held, and +0.10 from the atoms' shifts, to which the vibration at 703 cm⁻¹ (85% O and 15% Ge, by kinetic energy) gives +0.09.", "A plate's most nearly longitudinal thickness vibration has a coupling k² of up to 0.1%, with the plate's normal along (x, y, z) = (0.56, 0.65, 0.51). Along it, the static permittivity with the cell held is 13.5, and the stiffness against stretching is 94 GPa. A shear thickness vibration's k² is up to 0.4%, with the normal along (x, y, z) = (0.73, 0.00, 0.69). Its motion is along (x, y, z) = (0.00, 1.00, 0.00), with an e of 0.13 C/m² in size and a stiffness at zero field of 31.5 GPa. The static permittivity along that normal is 15.0.", "In a film that its substrate holds in the plane, the transverse coefficient e₃₁,f, which is the charge on its faces for a stretch in the plane, is up to 0.17 C/m² in size, with the film's normal along c. With that normal, e₃₁,f is −0.17 C/m² for a stretch along (x, y, z) = (0.71, −0.71, 0.00), against +0.17 for one across that. Of the −0.17, −0.01 comes from the electrons with the atoms held, and −0.16 from the atoms' shifts, which follow the vibration at 52 cm⁻¹ (39% Ba, 30% Pb, 19% O and 13% Ge, by kinetic energy). The harvesting figure e₃₁,f²/ε is up to 0.21 GPa, with the normal along c, where the film's relative permittivity is 15.9.", "In size, the largest longitudinal d is 1.6 pC/N, along (x, y, z) = (0.58, 0.58, 0.58). The largest voltage coefficient g of a plate with electrodes on its faces, which is d over the free crystal's permittivity, both along its normal, is 13.3 mV m/N, along (x, y, z) = (0.57, 0.61, 0.55). The largest shear coefficient of any cut is 5.8 pC/N in size, with the field along c, and the shear in the plane normal to the field. The crystal isn't polar, so an equal pressure on all sides gives no polarisation."]}, "run_times": {"this_property": ["r²SCAN DFPT Γ-point phonons, permittivity and Born charges with their ground state (28 atoms, 24 k-points, further k-points of its own for the field's response): 4.5 min on 16 vCPUs (Intel Xeon).", "r²SCAN single point with Berry-phase polarisation (28 atoms, 48 k-points): 61 s on 4 vCPUs (Intel Xeon).", "r²SCAN single point with Berry-phase polarisation, 6 runs (28 atoms, 48 k-points): 11 to 27 s each on 16 vCPUs, summing to 2.2 min.", "Together these used 1.8 vCPU-hours."]}}